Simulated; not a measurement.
{"formula": "CaAu2In4", "space_group": "Cmmm", "property": "relaxed structure and formation energy", "method": {"name": "r²SCAN", "program": "dft", "known_error": "On alloys and other crystals with few anions or none in our tests, it missed measured formation enthalpies by 0.05 eV per atom and volumes by 1.5% on average. Its competing phases and elements may have used any of our builds. Put on one zero, their energies agreed within 0.13 meV per atom in nine of ten, but about one magnetic run in fifty ended in another state."}, "notes": ["A learned potential took the relaxation's first steps, and DFT finished it. No distortion of lower symmetry was looked for, except any that an order of spins or orbitals brings, so the crystal may be unstable against one.", "The values with spin–orbit coupling rest on a further run, with no atom moved. All the others leave it out.", "The hull is built from a list of measured and predicted phases of these elements, in the same method. Most of those were relaxed by a learned potential and then loosely by DFT, which in a few left the potential's cell as it was.", "In our tests the cohesive energies of 22 transition metals missed by 0.4 eV per atom on average, and a compound carries its elements' errors in proportion.", "The states at the Fermi level are averaged over about 0.1 eV.", "A label such as In1 counts that element's sites, in the structure's order.", "The formation energy is relative to fcc Ca, fcc Au and tetragonal In.", "Our list of phases has no other structure of this formula, so none was compared."], "structure": {"cell": {"a": 4.452, "b": 17.736, "c": 4.284}, "sites": [["Ca", "2a", 0, 0, 0], ["Au", "4j", 0, 0.4248, 0.5], ["In", "4i", 0, 0.3153, 0], ["In", "4j", 0, 0.1724, 0.5]], "relaxed_in": "r²SCAN", "before_relaxation": {"source": "a calculated one from the Alexandria database", "space_group": "Cmmm", "cell": {"a": 4.59, "b": 17.979, "c": 4.231}, "sites": [["Ca", "2a", 0, 0, 0], ["Au", "4j", 0, 0.425, 0.5], ["In", "4i", 0, 0.3126, 0], ["In", "4j", 0, 0.1703, 0.5]]}}, "values": {"formation_energy_eV_per_atom": -0.379, "energy_above_hull_meV_per_atom": 119, "cohesive_energy_eV_per_atom": 3.03, "band_gap_eV": 0.0, "states_at_fermi_level_per_eV_per_atom": 0.29, "unenhanced_sommerfeld_coefficient_mJ_per_K2_per_mol_of_atoms": 0.69, "density_g_per_cm3": 8.77, "volume_Å3_per_atom": 24.16, "magnetic_order": "none", "formation_energy_with_spin_orbit_eV_per_atom": -0.385, "band_gap_with_spin_orbit_eV": 0.0, "states_at_fermi_level_with_spin_orbit_per_eV_per_atom": 0.29, "dimensions_of_bonding": 3, "is_polar": false, "nearest_neighbours_Å": {"Au–Au": 2.67, "Au–In": 2.82, "Ca–Au": 3.36}, "neighbours": {"Ca": "8 Au at 3.36 Å and 4 In at 3.73 Å", "Au": "1 Au at 2.67 Å, 4 In (2 at 2.82 and 2 at 2.89 Å) and 4 Ca at 3.36 Å", "In1": "2 Au at 2.89 Å and 8 In (4 at 3.10, 2 at 3.21 and 2 at 3.32 Å)", "In2": "2 Au at 2.82 Å, 8 In (4 at 3.10, 2 at 3.32 and 2 at 3.54 Å) and 2 Ca at 3.73 Å"}, "lowest_mixture_of_other_formulas": [{"formula": "CaAuIn2", "space_group": "Cmcm", "share_of_atoms": 0.571, "formation_energy_eV_per_atom": -0.638, "structure_is_from": "the Materials Project"}, {"formula": "AuIn2", "space_group": "Fm-3m", "share_of_atoms": 0.429, "formation_energy_eV_per_atom": -0.312, "structure_is_from": "the Materials Project"}], "energy_above_that_mixture_meV_per_atom": 119}, "notes_on_the_results": {"notes": ["No moments survive from a start with parallel spins."]}, "run_times": {"relaxation_and_ground_state": ["The learned potential PET-MAD, first guess at the structure, which DFT may not use (7 atoms): 19 s on 4 vCPUs (AMD EPYC).", "r²SCAN single point, 4 runs (7 atoms): from 15 s (60 k-points, spin-polarised) to 23 s (196 k-points, spin-polarised, light settings) on 4 vCPUs (Intel Xeon), summing to 70 s.", "r²SCAN relaxation, 2 runs (7 atoms, 5 steps): 12 s (280 k-points) and 18 s (512 k-points) on 16 vCPUs (Intel Xeon).", "r²SCAN single point with band energies (7 atoms, 270 k-points, bands at 238 k-points): 14 s on 16 vCPUs (Intel Xeon).", "r²SCAN single point with density of states (7 atoms, 140 k-points, 1,120-point k-mesh for the density of states): 25 s on 4 vCPUs (Intel Xeon).", "r²SCAN+SOC single point with density of states (7 atoms, 140 k-points, 1,120-point k-mesh for the density of states): 38 s on 16 vCPUs (Intel Xeon).", "Together these used 29 vCPU-minutes."]}}